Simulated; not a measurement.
{"formula": "Y2CrNiSi2C", "space_group": "Cm", "property": "magnetic moments under pressure", "method": {"name": "r²SCAN, from cells of slightly less and more volume with the shape and atoms relaxed, at 0 K", "program": "dft", "known_error": "In our tests of r²SCAN on three strongly magnetic metals, the net moment's fall with pressure was within 12% of the measured one in two of them, but three times too small in YFe₂, and in 29 crystals whose d ln m/d ln V was 1 or more, another meta-GGA found no magnetic order in half, and typically differed by a factor of two in the rest."}, "notes": ["The remaining notes are on the crystal's structure and ground state.", "r²SCAN puts the magnetic metals Cr, Fe and Co too low in energy beside many of their compounds, so one that has been made can seem unstable, most of all where that element is among its competing phases.", "r²SCAN can give a metal moments that are too large, or that the real one lacks, and can choose the wrong order."], "caution": "The crystal's structure or ground state is in some doubt; see the notes after the results.", "values": {"log_moment_slope_with_log_volume": 2.34, "hydrostatic_bulk_modulus_GPa": 124}, "structure": {"cell": {"a": 10.693, "b": 3.903, "c": 6.879, "beta": 128.99}, "sites": [["Y", "2a", 0, 0, 0], ["Y", "2a", 0.1269, 0, 0.5855], ["Cr", "2a", 0.363, 0, 0.2031], ["Ni", "2a", 0.7666, 0, 0.381], ["Si", "2a", 0.408, 0, 0.5925], ["Si", "2a", 0.7073, 0, 0.9806], ["C", "2a", 0.5583, 0, 0.2878]], "relaxed_in": "r²SCAN", "starting_structure": "a calculated one from the Open Quantum Materials Database"}, "ground_state": {"method": "r²SCAN", "program": "dft", "energy_above_hull_meV_per_atom": 36, "magnetic_order": "ferromagnetic", "kind_of_order_is_decided_in_this_method": false}, "notes_on_the_results": {"notes": ["With 2% less and more volume (steps of 0.02 in ln V), and the shape and atoms relaxed, in the same magnetic order, the pressure changes by +2.60 and −2.37 GPa, which is a bulk modulus of 124 GPa. Each 1% of volume changes a by 0.34%, b by 0.28% and c by 0.37%, and the angles too.", "The integral of the spin density's size, which is 0.34 μB per atom, changes by −4.66% when squeezed and by +4.72% when stretched, so d ln m/d ln V is 2.34. The net moment changes by −0.050 and +0.048 μB per formula unit.", "The remaining notes are on the crystal's structure and ground state.", "The magnetic order is undecided, since the lowest states are too close to rank with confidence."]}, "run_times": {"this_property": ["r²SCAN relaxation in a fixed cell, 7 runs (7 atoms, 882 k-points, spin-polarised): from 30 s (1 step) to 68 s (5 steps) on 16 vCPUs (AMD EPYC), summing to 5.7 min."]}}